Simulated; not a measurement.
{"formula": "C7H3Br2NO5", "space_group": "P2_1/c", "property": "orbital make-up of the electronic states", "method": {"name": "r²SCAN+rVV10, with Löwdin's projections of the states", "program": "our DFT code", "known_error": "In our tests on 61 crystals, our DFT code and VASP agreed within 0.05 eV on a centre and 1 point on a share nine times in ten, but another choice of orbitals often changes a share by 10 to 60% of itself, and typically moves a centre by 0.1 eV, or by 0.3 for an early metal's d and 0.7 for a metal's p."}, "notes": ["Our DFT code projects the states on free atoms' orbitals, made orthogonal by Löwdin's method, and our own script averages over energy, so counts and shares are approximate.", "A shell's centre is the mean energy of the middle 80% of its filled states, over all its element's atoms, and its marks are the means around their 10% and 90% points. Its count includes its share of the bonds, so a formally empty shell has one too.", "Energies are from the valence-band top, and states are counted down to −12 eV. A shell may have gaps between its marks, so its centre is a mean and needn't be a level. Weight in a distant band can pull a mark far out, and the centre too.", "The shares of the highest filled and the lowest empty state are means over any states that are degenerate with them. Those within 0.3 eV can differ, since a flatter band nearby can outweigh that state.", "The rest of the states lies in shells that aren't named, such as most elements' outer s, or in no orbital, as between the atoms.", "These states are calculated without spin–orbit coupling, which would split Br 4p."], "caution": "Some of these results are doubtful; see the notes after them.", "values": {"filled_shells": {"C 2p": {"electrons_per_atom": 2.4, "centre_eV": -5.59, "lower_mark_eV": -9.8, "upper_mark_eV": -1.3}, "H 1s": {"electrons_per_atom": 0.5, "centre_eV": -7.49, "lower_mark_eV": -11.1, "upper_mark_eV": -4.2}, "O 2p": {"electrons_per_atom": 4.5, "centre_eV": -4.55, "lower_mark_eV": -9.2, "upper_mark_eV": -1.8}, "N 2p": {"electrons_per_atom": 1.8, "centre_eV": -8.34, "lower_mark_eV": -8.8, "upper_mark_eV": -6.8}, "Br 4p": {"electrons_per_atom": 5.0, "centre_eV": -2.31, "lower_mark_eV": -5.5, "upper_mark_eV": -0.8}}, "shares_within_0.3_eV_of_the_valence_band_top_percent": {"C 2p": 50, "Br 4p": 29, "O 2p": 19, "N 2p": 1, "the rest": 1}, "shares_within_0.3_eV_of_the_conduction_band_bottom_percent": {"O 2p": 42, "C 2p": 30, "N 2p": 24, "Br 4p": 1, "the rest": 3}, "shares_of_the_highest_filled_state_percent": {"C 2p": 50, "Br 4p": 29, "O 2p": 19, "N 2p": 1, "the rest": 1}, "shares_of_the_lowest_empty_state_percent": {"O 2p": 42, "C 2p": 31, "N 2p": 24, "the rest": 3}}, "structure": {"cell": {"a": 7.577, "b": 14.936, "c": 8.401, "beta": 110.07}, "sites": [["C", "4e", 0.0806, 0.1091, 0.2604], ["C", "4e", 0.1035, 0.021, 0.3093], ["C", "4e", 0.1792, 0.1781, 0.3685], ["C", "4e", 0.2213, 0.5018, 0.9725], ["C", "4e", 0.2981, 0.1526, 0.5321], ["C", "4e", 0.3147, 0.063, 0.5878], ["C", "4e", 0.4053, 0.0388, 0.7715], ["H", "4e", 0.0274, 0.5308, 0.723], ["H", "4e", 0.2329, 0.1996, 0.9052], ["H", "4e", 0.3933, 0.0231, 0.068], ["O", "4e", 0.1555, 0.2387, 0.8121], ["O", "4e", 0.3207, 0.0538, 0.87], ["O", "4e", 0.3911, 0.2013, 0.1006], ["O", "4e", 0.4362, 0.0039, 0.1905], ["O", "4e", 0.4696, 0.6943, 0.7227], ["N", "4e", 0.4126, 0.2187, 0.6434], ["Br", "4e", 0.0901, 0.6399, 0.4541], ["Br", "4e", 0.2449, 0.6247, 0.0295]], "relaxed_in": "r²SCAN+rVV10", "starting_structure": "a measured one from the Crystallography Open Database"}, "ground_state": {"method": "r²SCAN+rVV10", "program": "our DFT code", "energy_above_hull_meV_per_atom": 401, "magnetic_order": "none"}, "notes_on_the_results": {"notes": ["What a shell has below the lowest energy that is counted, as in the 2s bands of N, O and F, is left out, so its count can be short. That limit may run through a band here, so the marks and centres of H 1s may depend on it.", "The remaining notes are on the crystal's structure and ground state.", "In our tests on crystals of molecules, so narrow a gap in r²SCAN+rVV10 was typically 25 to 40% narrower than HSE06's, which may itself be too narrow."]}, "run_times": {"this_property": ["Our DFT code, r²SCAN+rVV10 single point with density of states (72 atoms, 48 k-points, 224-point k-mesh for the density of states): 6.8 min on 16 vCPUs (Intel Xeon)."]}}